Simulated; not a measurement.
{"formula": "CoCrSe2", "space_group": "Pmm2", "property": "phonon spectrum", "method": {"name": "harmonic phonons by finite displacements in r²SCAN+rVV10", "program": "The DFT code for the forces and phonopy 4.13 for the dynamical matrices, with our own scripts for the force constants, their interpolation and the sums", "known_error": "In our tests on crystals that r²SCAN makes magnetic metals, the highest optical frequency at Γ, without any longitudinal shift, was typically 4% from the measured one and at worst 19% (12 crystals), but it gave a stable ferromagnet (hcp Co) a large imaginary mode in two programs. Those tests had phonopy's usual interpolation, and not this one, which hasn't been tested against measurement. It's least sure for the softest sound waves, which it can make too stiff or too soft, and so for the displacements, above all in layers, chains or molecules."}, "notes": ["The force constants are from frozen waves at 8 distinct wavevectors, on a superlattice that is at least 7 Å across. The softest waves were calculated again with more k-points.", "The electrons are smeared by 0.15 eV, which weakens any anomaly that comes from the Fermi surface.", "The sums over the modes are given whether or not the crystal survives to each temperature, and leave out anharmonicity, thermal expansion, the electrons' part and the spins' part.", "The k-points can move a metal's low modes far: in our tests a denser mesh raised one by half in one metal, and made a large imaginary one real in another.", "An instability that the Fermi surface causes between the calculated wavevectors could be missed, as could a weak one to a uniform strain.", "The Debye temperature is that of a Debye spectrum with the same mean frequency, and can lie far from the usual one, which rests on the sound waves.", "Wavevectors q are in the reciprocal axes of the conventional cell.", "The remaining notes are on the crystal's structure and ground state.", "Without a U, r²SCAN+rVV10 can turn an insulating sulfide or selenide with moments into a metal, as r²SCAN did GaV₄S₈ in our tests, though most such metals had no gap in HSE06 either.", "r²SCAN+rVV10 can give a metal moments that are too large, or that the real one lacks, and can choose the wrong order.", "r²SCAN puts the magnetic metals Cr, Fe and Co too low in energy beside many of their compounds, so this crystal's energy above the hull may be too high."], "caution": "Some of these results are doubtful; see the notes after them.", "structure": {"cell": {"a": 3.852, "b": 3.874, "c": 5.521}, "sites": [["Co", "1a", 0, 0, 0], ["Cr", "1d", 0.5, 0.5, 0.0043], ["Se", "1b", 0, 0.5, 0.7425], ["Se", "1c", 0.5, 0, 0.264]], "relaxed_in": "r²SCAN+rVV10", "starting_structure": "a calculated one from the Alexandria database"}, "values": {"has_imaginary_modes": false, "highest_frequency_cm-1": 294, "optical_frequencies_at_gamma_cm-1": [118, 119, 161, 186, 221, 227, 285, 285, 288], "frequencies_at_zone_boundary_cm-1": {"q = (0, 0, 1/2)": [31, 31, 48, 113, 115, 164, 179, 221, 227, 285, 285, 290], "q = (0, 1/2, 1/2)": [68, 68, 91, 98, 158, 178, 208, 213, 220, 285, 287, 291], "q = (1/2, 0, 1/2)": [68, 69, 91, 100, 155, 177, 203, 211, 226, 284, 287, 289], "q = (1/2, 1/2, 0)": [72, 83, 135, 136, 137, 158, 168, 176, 198, 269, 290, 294], "q = (1/2, 0, 0)": [77, 78, 91, 99, 150, 174, 204, 210, 225, 284, 287, 289], "q = (0, 1/2, 0)": [77, 78, 91, 98, 153, 174, 209, 212, 220, 285, 287, 290], "q = (1/2, 1/2, 1/2)": [78, 85, 132, 135, 136, 154, 168, 176, 200, 269, 288, 293]}, "dispersion_cm-1": {"(ζ, 0, 0)": {"ζ = 0": [0, 0, 0, 118, 119, 161, 186, 221, 227, 285, 285, 288], "ζ = 1/8*": [19, 31, 41, 118, 122, 165, 185, 222, 226, 284, 285, 288], "ζ = 1/4*": [40, 57, 72, 114, 133, 175, 182, 222, 226, 283, 286, 288], "ζ = 3/8*": [61, 79, 84, 107, 144, 177, 190, 219, 225, 284, 286, 289], "ζ = 1/2": [77, 78, 91, 99, 150, 174, 204, 210, 225, 284, 287, 289]}, "(0, ζ, 0)": {"ζ = 0": [0, 0, 0, 118, 119, 161, 186, 221, 227, 285, 285, 288], "ζ = 1/8*": [19, 30, 40, 117, 123, 166, 185, 221, 227, 285, 285, 289], "ζ = 1/4*": [41, 57, 70, 113, 134, 178, 183, 220, 227, 284, 285, 289], "ζ = 3/8*": [61, 78, 82, 106, 146, 178, 193, 220, 222, 285, 286, 290], "ζ = 1/2": [77, 78, 91, 98, 153, 174, 209, 212, 220, 285, 287, 290]}, "(0, 0, ζ)": {"ζ = 0": [0, 0, 0, 118, 119, 161, 186, 221, 227, 285, 285, 288], "ζ = 1/8*": [13, 13, 18, 117, 119, 162, 185, 221, 227, 285, 285, 289], "ζ = 1/4*": [23, 23, 33, 116, 117, 163, 183, 221, 227, 285, 285, 289], "ζ = 3/8*": [29, 29, 44, 114, 116, 164, 180, 221, 227, 285, 285, 290], "ζ = 1/2": [31, 31, 48, 113, 115, 164, 179, 221, 227, 285, 285, 290]}}, "density_of_states": {"bin_width_cm-1": 20, "percent_of_modes": [0, 2, 5, 11, 4, 8, 8, 4, 10, 7, 9, 6, 0, 3, 22]}, "mean_frequency_cm-1": 176, "mean_frequency_by_element_cm-1": {"Co": 176, "Cr": 227, "Se": 151}, "debye_temperature_of_the_mean_frequency_K": 338, "widest_gap_cm-1": 42, "branch_groups": [{"branches": 9, "range_cm-1": [0, 227], "kinetic_energy_percent": {"Se": 57, "Co": 32, "Cr": 11}}, {"branches": 3, "range_cm-1": [269, 294], "kinetic_energy_percent": {"Cr": 66, "Se": 30}}], "zero_point_energy_meV_per_atom": 32.7, "vibrational_free_energy_meV_per_atom": {"50 K": 32, "100 K": 28, "200 K": 9, "298 K": -20, "600 K": -154, "1000 K": -390}, "vibrational_entropy_J_per_K_mol_atoms": {"50 K": 3.9, "100 K": 11.4, "200 K": 24.4, "298 K": 33.3, "600 K": 50.1, "1000 K": 62.7}, "isochoric_heat_capacity_J_per_K_mol_atoms": {"50 K": 7.0, "100 K": 15.1, "200 K": 21.5, "298 K": 23.2, "600 K": 24.5, "1000 K": 24.8}, "isochoric_specific_heat_at_298_K_J_per_g_K": 0.346, "mean_on_site_force_constant_N_per_m": {"Co": 121, "Cr": 181, "Se": 131}, "rms_displacement_along_one_axis_at_298_K_Å": {"Co": 0.103, "Cr": 0.1, "Se": 0.104}, "rms_displacement_along_one_axis_at_0_K_Å": {"Co": 0.046, "Cr": 0.045, "Se": 0.044}, "rms_displacement_by_axis_at_298_K_Å": {"Co": {"a": 0.088, "b": 0.087, "c": 0.127}, "Cr": {"a": 0.085, "b": 0.085, "c": 0.125}, "Se": {"a": 0.102, "b": 0.101, "c": 0.109}}}, "ground_state": {"method": "r²SCAN+rVV10", "program": "dft", "energy_above_hull_meV_per_atom": 179, "magnetic_order": "antiferromagnetic"}, "notes_on_the_results": {"notes": ["For the interpolation, each force constant is shared among its pair's periodic images, with weights that fall as the seventh power of their distance, and the shares are then adjusted to meet Born and Huang's conditions of rotational invariance and zero stress. That leaves the modes at the superlattice's own wavevectors as they were calculated.", "The zone's boundary is listed only where a wave doubles the cell. The softest mode there has 58% of its kinetic energy on Se, 22% on Co and 20% on Cr, and moves the atoms mostly along a.", "The displacements are rough, since they rest on long waves that slide layers, chains or molecules past one another.", "It's calculated as a metal, without LO–TO splitting, so if the real crystal has a gap, the top of each band of modes may be too low.", "The forces are those of its calculated antiferromagnetic order at 0 K.", "The dispersion's lines are in the reciprocal axes of the conventional cell, and run from Γ up to the wave that doubles the primitive cell. A point with * is interpolated, which is least sure for the lowest branches, and can make a real mode imaginary, or an imaginary one real. On a superlattice under 10 Å across, a low mode with * can be off by half or more, as one was in our test of HfVGe.", "The remaining notes are on the crystal's structure and ground state.", "The crystal's structure is within 0.1 Å of space group P-4m2.", "The crystal's relaxation began in space group Pm with 4 atoms in the primitive cell, and ended within 0.03 Å of the higher symmetry of space group Pmm2."]}, "run_times": {"this_property": ["r²SCAN+rVV10 single point, 40 runs (spin-polarised): from 32 s (8 atoms, 864 k-points) to 4.5 min (8 atoms, 1,920 k-points) on 16 vCPUs (AMD EPYC), summing to 88 min.", "phonopy, phonon spectrum and thermal properties from given force constants (4 atoms): 1 s on 4 vCPUs (AMD EPYC).", "phonopy, phonon spectrum and thermal properties from given force constants (4 atoms): 1 s on 1 vCPU (Intel Xeon).", "phonopy, phonon density of states from given force constants (4 atoms): 1 s on 1 vCPU (Intel Xeon).", "phonopy, phonon dispersion from given force constants (4 atoms): 1 s on 1 vCPU (Intel Xeon).", "Together these used 24 vCPU-hours."]}}